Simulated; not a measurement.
{"material": "amorphous SiO₂/largely crystalline HfO₂ with an oxide layer of 75% Mg and 25% Li", "family": "dipole layers between amorphous silica and largely crystalline hafnia", "design": {"dopant": "Mg", "codopant": "Li", "share": 25}, "added_cations_1e14_per_cm2": {"Li": 1.81, "Mg": 5.44}, "method": "Learned potentials made this structure. NEP89 quenched the two films, and PET-MAD relaxed them, and then, with every mass set to 25 u, melted the middle of the stack at 5000 K, held it at 3200 K for 4.5 ps, cooled it to 1400 K in 9 ps and then to 100 K, and relaxed it. r²SCAN at 500 eV (PAW, Γ point, dipole correction) then relaxed it for up to 12 steps, towards 0.12 eV/Å. Atoms tagged 0 stayed where the potentials put them, and those tagged 2 moved as one body. The undoped stacks' and crystalline oxides' values were calculated beforehand in the DFT code, with the same PAW files. A threshold shift is the vacuum step of a blank, which is the same stack with a layer of HfO₂, less this stack's.", "check_against_measurements": "This method missed its check: for six elements, differences between mean shifts were 0.32 V off, where 0.25 was allowed and predicting no change gives 0.44. That supports a large change's direction, and not its size. The other quantities are unchecked. No measured shift was compared for Li.", "limits": "There is no silicon channel, gate metal or fixed charge, and the layer was put at the interface by hand. The potentials have no explicit long-range electrostatics. PET-MAD's energies favour large dipoles more than r²SCAN's do, so it probably exaggerates differences between layers. The slab's free faces can set its gap. The melt's height is fixed by an assumed volume for each oxide, which the added thickness mostly repeats.", "note": "This is one small glass. Its step scatters from glass to glass by 0.6 to 1.2 V, depending on the layer, so only the mean of many is a prediction. A state's shares are as the DFT code divides it among the atoms, and another division would give other shares.", "zero_of_the_shifts": "The blank only adds HfO₂ to HfO₂, which should shift nothing, yet its vacuum step lies 0.26 ± 0.05 V from that of the stack with no layer, for an unknown cause. So the zero of these shifts is unsure by about that much, and those from the blank were mostly more negative than the measured ones.", "threshold_shift_of_all_cells_V": {"mean": -0.521, "standard_error": 0.086, "cells": 126, "mean_from_the_stack_with_no_layer": -0.262}, "r2SCAN": {"vacuum_step_hafnia_less_silica_eV": -0.654, "slab_gap_eV": 3.98, "highest_filled_state_shares": {"O": 0.95, "Si": 0.0, "Hf": 0.04, "Mg": 0.01, "Li": 0.01}, "lowest_empty_state_shares": {"O": 0.45, "Si": 0.0, "Hf": 0.55, "Mg": 0.0, "Li": 0.0}, "threshold_shift_V": -0.262, "largest_force_left_eV_per_angstrom": 0.1, "dopants": {"Li": {"effective_coordination_number": 2.75, "oxygen_bond_angstrom": 1.945, "share_of_its_oxygens_on_Si": 0.6, "share_of_its_oxygens_on_Hf": 0.4}, "Mg": {"effective_coordination_number": 4.09, "oxygen_bond_angstrom": 1.989, "share_of_its_oxygens_on_Si": 0.67, "share_of_its_oxygens_on_Hf": 0.54}}, "Si_O_Si_bridges": 38, "oxygens_on_one_Si": 20, "O_O_bonds": 0}, "structure_from_the_learned_potentials": {"cell_angstrom": [10.5, 10.5, 28.0], "elements": "O O O O O O O O O O Si O O Si O Si O Si Si Si O O Si O Si Si O O O O O O O O O Si Si Si Si O O O O Si Si Si Si O O O O O O Si O Si Si Si O Si Si O O O Si O O O O O O O O O Hf O O Hf O O O O Hf Hf O Hf Hf O O O O O O O Hf Hf Hf O O O Hf O O O O Hf O O O O O Hf Hf O O O O Hf O O O Hf Hf O O Hf Hf O O O Hf O Hf O O Hf Hf O Hf O Hf O O O Mg O Mg Mg Mg Li O O O O Mg O O Mg Li", "tags": "111111010110011001101100110001111110100000001100101011010100010101000000212212122222111121121111122112211112221212222211212122112222211111212211111111111111111", "positions_angstrom": [[2.855, 2.554, 11.324], [5.048, 10.199, 16.891], [9.655, 10.172, 11.206], [1.46, 0.447, 10.041], [9.834, 5.392, 11.426], [0.972, 4.636, 16.364], [4.453, 9.65, 6.994], [9.059, 1.22, 13.394], [8.537, 1.467, 6.546], [8.28, 7.316, 10.424], [5.534, 7.427, 12.531], [7.376, 3.233, 5.233], [0.946, 4.693, 7.235], [5.69, 10.362, 12.312], [5.708, 10.416, 10.691], [6.876, 3.673, 9.156], [5.668, 2.308, 6.758], [7.613, 1.93, 13.674], [1.556, 2.044, 10.492], [7.638, 4.477, 6.274], [7.483, 4.672, 10.312], [6.94, 2.136, 9.73], [7.037, 1.801, 6.018], [3.736, 7.984, 9.053], [10.088, 4.244, 15.595], [10.477, 10.3, 9.734], [4.227, 7.091, 6.647], [0.634, 2.072, 6.826], [2.06, 8.692, 7.128], [7.26, 7.214, 15.719], [6.338, 6.079, 13.0], [3.789, 5.768, 10.509], [7.511, 3.529, 13.409], [0.269, 2.067, 11.531], [2.549, 4.826, 12.956], [10.15, 5.696, 7.258], [10.131, 6.18, 12.854], [1.544, 3.213, 7.564], [5.978, 0.838, 9.405], [6.539, 0.26, 5.641], [0.088, 8.867, 8.96], [5.784, 6.479, 8.623], [7.687, 3.846, 7.772], [4.573, 2.698, 7.884], [3.168, 7.004, 18.037], [4.672, 6.85, 9.76], [0.469, 8.68, 7.378], [9.09, 5.178, 6.133], [6.872, 1.716, 15.133], [5.279, 3.87, 8.798], [4.369, 6.613, 17.025], [10.352, 9.984, 6.602], [4.301, 10.351, 13.038], [10.267, 0.777, 12.415], [9.738, 0.863, 8.733], [3.053, 3.341, 12.767], [5.798, 6.813, 7.016], [8.806, 5.861, 10.215], [4.536, 1.378, 8.84], [9.944, 0.983, 7.132], [3.575, 8.362, 7.464], [0.97, 7.081, 12.716], [6.461, 5.6, 6.187], [1.535, 1.416, 16.977], [6.073, 9.755, 6.857], [6.433, 8.88, 12.787], [9.519, 5.755, 8.752], [6.605, 8.215, 6.706], [3.15, 3.108, 7.223], [6.627, 10.364, 8.273], [1.504, 2.949, 9.152], [10.481, 7.232, 6.861], [4.818, 1.477, 20.95], [5.518, 7.579, 10.937], [1.316, 8.198, 22.34], [1.314, 9.452, 20.756], [8.391, 10.33, 16.959], [6.565, 5.614, 21.239], [8.156, 2.285, 17.761], [1.318, 6.727, 20.952], [6.564, 4.239, 22.709], [8.312, 9.454, 20.757], [10.066, 5.615, 21.239], [4.818, 2.947, 22.341], [1.648, 6.667, 17.53], [10.051, 1.202, 17.512], [7.724, 5.751, 14.591], [10.022, 5.445, 19.127], [8.316, 6.73, 20.949], [8.796, 4.808, 16.408], [3.539, 4.231, 15.565], [1.319, 4.201, 20.759], [10.292, 2.654, 15.491], [6.57, 0.273, 19.075], [1.285, 4.689, 18.512], [0.172, 7.933, 17.021], [5.143, 3.186, 15.307], [3.068, 1.799, 22.767], [3.066, 4.24, 22.718], [2.614, 9.459, 15.145], [8.566, 4.076, 18.545], [10.061, 1.8, 22.767], [3.068, 7.05, 22.767], [6.866, 5.216, 18.768], [3.504, 0.745, 18.952], [6.319, 6.528, 17.329], [8.797, 7.056, 13.177], [6.565, 9.49, 22.715], [8.316, 1.482, 20.941], [4.816, 6.729, 20.948], [10.435, 7.732, 15.185], [10.064, 0.364, 21.24], [4.303, 2.556, 18.974], [6.565, 7.048, 22.766], [10.066, 7.05, 22.765], [4.822, 9.453, 20.754], [4.813, 4.202, 20.758], [3.066, 0.364, 21.239], [0.802, 9.734, 17.241], [10.452, 3.064, 18.407], [1.315, 1.477, 20.956], [2.873, 10.354, 16.939], [4.818, 8.198, 22.339], [9.757, 0.202, 19.165], [3.066, 9.491, 22.708], [8.316, 2.948, 22.336], [6.664, 0.901, 17.06], [3.674, 1.559, 15.629], [8.316, 4.206, 20.753], [6.57, 1.797, 22.764], [8.315, 8.199, 22.34], [10.064, 4.242, 22.711], [6.568, 0.362, 21.239], [3.254, 8.598, 18.256], [6.68, 1.082, 12.652], [2.056, 2.884, 15.773], [8.172, 9.262, 18.719], [6.434, 8.136, 18.497], [1.316, 2.95, 22.344], [2.794, 3.373, 18.143], [3.067, 5.612, 21.244], [10.061, 9.492, 22.712], [9.042, 7.682, 18.05], [3.09, 5.807, 19.173], [1.114, 8.651, 14.038], [0.894, 10.431, 13.174], [8.299, 8.472, 11.883], [2.692, 6.413, 11.968], [6.185, 4.274, 12.172], [4.253, 8.937, 14.449], [6.226, 4.832, 15.655], [4.083, 7.383, 13.237], [9.906, 5.055, 14.132], [5.463, 2.608, 17.403], [4.975, 9.453, 18.787], [2.146, 2.42, 13.777], [4.682, 3.298, 13.158], [2.737, 0.539, 13.886], [3.455, 5.754, 14.509]]}, "structure_after_r2SCAN": {"cell_angstrom": [10.5, 10.5, 28.0], "elements": "O O O O O O O O O O Si O O Si O Si O Si Si Si O O Si O Si Si O O O O O O O O O Si Si Si Si O O O O Si Si Si Si O O O O O O Si O Si Si Si O Si Si O O O Si O O O O O O O O O Hf O O Hf O O O O Hf Hf O Hf Hf O O O O O O O Hf Hf Hf O O O Hf O O O O Hf O O O O O Hf Hf O O O O Hf O O O Hf Hf O O Hf Hf O O O Hf O Hf O O Hf Hf O Hf O Hf O O O Mg O Mg Mg Mg Li O O O O Mg O O Mg Li", "tags": "111111010110011001101100110001111110100000001100101011010100010101000000212212122222111121121111122112211112221212222211212122112222211111212211111111111111111", "positions_angstrom": [[2.937, 2.584, 11.272], [5.233, 10.342, 16.777], [9.735, 10.201, 11.208], [1.51, 0.457, 10.004], [9.872, 5.462, 11.377], [1.14, 4.795, 16.249], [4.453, 9.65, 6.994], [9.195, 1.272, 13.4], [8.537, 1.467, 6.546], [8.243, 7.347, 10.379], [5.622, 7.496, 12.502], [7.376, 3.233, 5.233], [0.946, 4.693, 7.235], [5.819, 10.411, 12.302], [5.735, 10.429, 10.689], [6.876, 3.673, 9.156], [5.668, 2.308, 6.758], [7.746, 2.005, 13.583], [1.626, 2.05, 10.479], [7.638, 4.477, 6.274], [7.496, 4.69, 10.294], [6.948, 2.135, 9.71], [7.037, 1.801, 6.018], [3.736, 7.984, 9.053], [10.256, 4.391, 15.496], [10.52, 10.316, 9.721], [4.227, 7.091, 6.647], [0.634, 2.072, 6.826], [2.06, 8.692, 7.128], [7.442, 7.36, 15.596], [6.462, 6.163, 12.927], [3.877, 5.758, 10.508], [7.651, 3.591, 13.282], [0.345, 2.098, 11.507], [2.632, 4.886, 12.914], [10.15, 5.696, 7.258], [10.246, 6.284, 12.765], [1.544, 3.213, 7.564], [5.978, 0.838, 9.405], [6.539, 0.26, 5.641], [0.088, 8.867, 8.96], [5.784, 6.479, 8.623], [7.687, 3.846, 7.772], [4.573, 2.698, 7.884], [3.377, 7.168, 17.913], [4.701, 6.879, 9.761], [0.469, 8.68, 7.378], [9.09, 5.178, 6.133], [6.995, 1.831, 15.03], [5.279, 3.87, 8.798], [4.583, 6.807, 16.896], [10.352, 9.984, 6.602], [4.46, 10.436, 13.072], [10.375, 0.814, 12.403], [9.738, 0.863, 8.733], [3.161, 3.41, 12.698], [5.798, 6.813, 7.016], [8.805, 5.899, 10.201], [4.536, 1.378, 8.84], [9.944, 0.983, 7.132], [3.575, 8.362, 7.464], [1.081, 7.177, 12.568], [6.461, 5.6, 6.187], [1.709, 1.555, 16.931], [6.073, 9.755, 6.857], [6.544, 8.925, 12.743], [9.519, 5.755, 8.752], [6.605, 8.215, 6.706], [3.15, 3.108, 7.223], [6.627, 10.364, 8.273], [1.504, 2.949, 9.152], [10.481, 7.232, 6.861], [5.038, 1.66, 20.819], [5.514, 7.665, 10.913], [1.536, 8.381, 22.209], [1.533, 9.635, 20.626], [8.567, 10.5, 16.838], [6.785, 5.796, 21.108], [8.326, 2.461, 17.651], [1.538, 6.909, 20.821], [6.784, 4.422, 22.579], [8.532, 9.637, 20.626], [10.286, 5.798, 21.109], [5.038, 3.129, 22.21], [1.878, 6.817, 17.381], [10.213, 1.365, 17.382], [7.883, 5.872, 14.508], [10.235, 5.635, 18.991], [8.535, 6.912, 20.818], [8.968, 4.956, 16.308], [3.702, 4.357, 15.481], [1.539, 4.384, 20.629], [10.46, 2.796, 15.42], [6.782, 0.434, 18.957], [1.487, 4.857, 18.396], [0.368, 8.044, 16.885], [5.292, 3.319, 15.226], [3.288, 1.982, 22.636], [3.285, 4.423, 22.587], [2.777, 9.553, 15.097], [8.77, 4.239, 18.442], [10.281, 1.983, 22.636], [3.288, 7.233, 22.636], [7.064, 5.387, 18.663], [3.71, 0.926, 18.841], [6.525, 6.706, 17.231], [8.929, 7.175, 13.095], [6.785, 9.673, 22.584], [8.536, 1.665, 20.81], [5.036, 6.912, 20.817], [10.633, 7.78, 15.057], [10.283, 0.547, 21.109], [4.489, 2.748, 18.87], [6.784, 7.23, 22.636], [10.286, 7.233, 22.635], [5.042, 9.636, 20.624], [5.033, 4.384, 20.628], [3.285, 0.547, 21.109], [0.942, 9.862, 17.083], [10.633, 3.244, 18.289], [1.535, 1.66, 20.826], [3.035, 10.497, 16.869], [5.037, 8.381, 22.208], [9.967, 0.382, 19.04], [3.286, 9.674, 22.578], [8.536, 3.131, 22.205], [6.84, 1.053, 16.959], [3.826, 1.689, 15.563], [8.536, 4.389, 20.623], [6.79, 1.98, 22.633], [8.535, 8.381, 22.21], [10.284, 4.424, 22.58], [6.788, 0.544, 21.108], [3.447, 8.755, 18.177], [6.853, 1.111, 12.565], [2.214, 3.012, 15.716], [8.389, 9.428, 18.594], [6.642, 8.302, 18.39], [1.536, 3.133, 22.213], [2.983, 3.533, 18.011], [3.287, 5.795, 21.113], [10.281, 9.674, 22.581], [9.232, 7.845, 17.913], [3.315, 5.975, 19.046], [1.317, 8.715, 13.936], [1.044, 10.494, 13.117], [8.389, 8.548, 11.807], [2.796, 6.468, 11.932], [6.289, 4.363, 12.109], [4.439, 9.035, 14.482], [6.397, 4.954, 15.558], [4.188, 7.452, 13.242], [10.058, 5.158, 14.026], [5.628, 2.761, 17.298], [5.187, 9.616, 18.666], [2.28, 2.492, 13.724], [4.793, 3.378, 13.067], [2.884, 0.627, 13.862], [3.56, 5.888, 14.471]]}, "run_times": ["melt and quench of 2 cells with the learned potential PET-MAD, 64 runs (159 atoms): 2,486 to 4,878 s each on 4 vCPUs (AMD EPYC, Intel Xeon).", "r²SCAN relaxation, 127 runs (159 atoms): 87 to 1,360 s each on 16 vCPUs (AMD EPYC, Intel Xeon).", "HSE06 single point, 4 runs (159 atoms): 569 to 758 s each on 16 vCPUs (Intel Xeon)."]}